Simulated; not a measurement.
{"formula": "TiBrCl2", "space_group": "Amm2", "property": "magnetic ordering temperature, exchange couplings and magnons", "method": {"name": "r²SCAN+U+rVV10 (U = 1.4 eV on Ti) fit to collinear orders' energies, with a classical Monte Carlo", "program": "The DFT code and UppASD 6.0.2", "known_error": "On oxides and fluorides with a U it was mostly too low, and came within a quarter of the measured ordering temperature for 7 of 9 in our first test but only 1 of 11 in a second, where it gave 0.1 to 2 times the measured one, and it was far too high for a ferromagnetic iodide."}, "notes": ["These values belong to the calculated collinear order, which may well not be the real one, and another order would have others.", "The couplings are from the energies of collinear orders, with the relaxed crystal held. 21 runs were made, in cells of up to 32 atoms. The k-meshes have 12 to 48 points.", "The Curie–Weiss temperature is much rougher than an ordering temperature, and can have the wrong sign where couplings compete.", "A coupling's neighbours are the number of such pairs that an atom of its first site has, on average.", "With the same couplings, quantum spins S would have mean-field and Curie–Weiss temperatures (S + 1)/S times as large as these classical ones.", "With a U the couplings and magnons may still be too strong. Classical spins order too low, which can hide that in the temperature.", "The remaining notes are on the crystal's structure and ground state.", "In our tests on five chlorides and bromides, the gap in r²SCAN with a U was up to 1.5 eV too narrow.", "r²SCAN+U+rVV10 can choose the wrong magnetic order, or give one to a crystal that really has none.", "A U can give moments to a compound with one d electron that really has none, as it does the metal SrVO₃, and VO₂, whose ions really pair."], "caution": "Some of these results are doubtful; see the notes after them.", "structure": {"cell": {"a": 5.979, "b": 11.156, "c": 6.292}, "sites": [["Ti", "4c", 0.2531, 0, 0], ["Br", "4d", 0, 0.1608, 0.1679], ["Cl", "2a", 0, 0, 0.6976], ["Cl", "2b", 0.5, 0, 0.3057], ["Cl", "4e", 0.5, 0.1492, 0.8431]], "relaxed_in": "r²SCAN+U+rVV10 (U = 1.4 eV on Ti)", "starting_structure": "a calculated one from the Open Quantum Materials Database"}, "values": {"neel_temperature_K": null, "mean_field_temperature_K": 619, "curie_weiss_temperature_K": -459, "model_keeps_the_order": true, "magnon_bandwidth_meV": 361, "fastest_magnon_speed_km_per_s": 160, "mean_spins_with_what_they_induce_μB": {"Ti": 1.0}, "chief_couplings": [{"pair": "Ti–Ti", "distance_Å": 2.95, "neighbours": 1, "spins": "opposed", "J_meV": -72.3}, {"pair": "Ti–Ti", "distance_Å": 3.03, "neighbours": 1, "spins": "opposed", "J_meV": -67.0}, {"pair": "Ti–Ti", "distance_Å": 5.98, "neighbours": 2, "spins": "parallel", "J_meV": 10.3}]}, "ground_state": {"method": "r²SCAN+U+rVV10", "program": "dft", "energy_above_hull_meV_per_atom": 31, "magnetic_order": "antiferromagnetic"}, "notes_on_the_results": {"notes": ["They are fitted to E = −Σ J e·e over pairs of unit vectors, so a positive J favours parallel spins. There are 7 couplings, out to 7.0 Å, which take in those of longer bonds. Of the couplings, 4 are too small to tell from none, and taken as none. The fit misses the energies by 3.4 meV per spin, where those energies span 140 meV per spin. So large a misfit could hide weak couplings that matter, so the results are rough.", "All of one atom's couplings add up to: Ti +160 meV. In such a sum each counts as positive where it favours this order. In the model, parallel spins lie 139 meV per spin above this order, with the structure held.", "In the model this order is stable against every small turn, so no spiral, canting or other order lies lower.", "In a classical Monte Carlo (UppASD) it orders at 21 K, against 619 K in mean field. Its couplings of over a twentieth of the strongest join the spins only into chains. The Monte Carlo's figure then rests on what little holds the order together, and on the shape of the sample that was simulated, so it isn't given as a value. Whether and where the real crystal orders would also depend on quantum fluctuations and on the anisotropy, which is left out.", "The magnons are from linear spin-wave theory without anisotropy. The long waves' speed in the slowest direction couldn't be settled."]}, "run_times": {"this_property": ["r²SCAN+U+rVV10 single point, 17 runs (spin-polarised): from 25 s (8 atoms, 48 k-points) to 2.9 min (16 atoms, 24 k-points) on 4 vCPUs (Intel Xeon), summing to 19 min.", "r²SCAN+U+rVV10 single point, 4 runs (32 atoms, 12 k-points, spin-polarised): 22 s to 1.9 min each on 16 vCPUs (Intel Xeon), summing to 3.3 min.", "UppASD, classical Heisenberg Monte Carlo temperature scan with the model's ground state and spin waves (2 spins and 4 couplings per cell, supercells of some thousands of spins): 18 s on 16 vCPUs (AMD EPYC).", "Together these used 2.2 vCPU-hours."]}}